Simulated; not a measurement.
{"material": "amorphous SiO₂/largely crystalline HfO₂ with an oxide layer of 75% Sc and 25% Gd", "family": "dipole layers between amorphous silica and largely crystalline hafnia", "design": {"dopant": "Sc", "codopant": "Gd", "share": 25}, "added_cations_1e14_per_cm2": {"Gd": 1.81, "Sc": 5.44}, "method": "Learned potentials made this structure. NEP89 quenched the two films, and PET-MAD relaxed them, and then, with every mass set to 25 u, melted the middle of the stack at 5000 K, held it at 3200 K for 4.5 ps, cooled it to 1400 K in 9 ps and then to 100 K, and relaxed it. r²SCAN in VASP at 420 eV (PAW, Γ point, dipole correction) then relaxed it for up to 12 steps, towards 0.12 eV/Å. Atoms tagged 0 stayed where the potentials put them, and those tagged 2 moved as one body. A threshold shift is the vacuum step of a blank, which is the same stack with a layer of HfO₂, less this stack's. The learned potential is poor for open 4f shells, so it melted Y in place of Gd, and only the DFT relaxation tells the two apart. There Gd is trivalent, with its 4f electrons held in the core, so their levels are left out of the gap. Our DFT code has no PAW file of Eu, Gd or Yb with 4f in the core, so VASP calculated these cells. The undoped ones are our DFT code's.", "check_against_measurements": "This method missed its check: for six elements, differences between mean shifts were 0.32 V off, where 0.25 was allowed and predicting no change gives 0.44. That supports a large change's direction, and not its size. The other quantities are unchecked. Measured with Gd alone, in other stacks: about −0.35 V from a cap of unknown dose, though +0.11 V without the gate's silicon overlayer (Caraveo-Frescas et al., Applied Physics Letters, 2012). Measured with Sc alone, in other stacks: −0.05 V for a whole film of its oxide, with fixed charge taken out (Adachi et al., ECS Transactions 11(4), 157, 2007).", "limits": "There is no silicon channel, gate metal or fixed charge, and the layer was put at the interface by hand. The potentials have no explicit long-range electrostatics. PET-MAD's energies favour large dipoles more than r²SCAN's do, so it probably exaggerates differences between layers. The slab's free faces can set its gap. The melt's height is fixed by an assumed volume for each oxide, which the added thickness mostly repeats.", "note": "This is one small glass. Its step scatters from glass to glass by 0.6 to 1.2 V, depending on the layer, so only the mean of many is a prediction. A state's shares are of its weight inside VASP's PAW spheres, and another division would give other shares.", "zero_of_the_shifts": "The blank only adds HfO₂ to HfO₂, which should shift nothing, yet its vacuum step lies 0.26 ± 0.05 V from that of the stack with no layer, for an unknown cause. So the zero of these shifts is unsure by about that much, and those from the blank were mostly more negative than the measured ones.", "threshold_shift_of_all_cells_V": {"mean": -0.302, "standard_error": 0.073, "cells": 128, "mean_from_the_stack_with_no_layer": -0.037}, "r2SCAN": {"vacuum_step_hafnia_less_silica_eV": -1.43, "slab_gap_eV": 4.179, "highest_filled_state_shares": {"Si": 0.0, "O": 0.93, "Hf": 0.07, "Sc": 0.0, "Gd": 0.0}, "lowest_empty_state_shares": {"Si": 0.0, "O": 0.17, "Hf": 0.81, "Sc": 0.02, "Gd": 0.0}, "threshold_shift_V": -0.365, "largest_force_left_eV_per_angstrom": 0.216, "dopants": {"Gd": {"effective_coordination_number": 5.39, "oxygen_bond_angstrom": 2.286, "share_of_its_oxygens_on_Si": 0.5, "share_of_its_oxygens_on_Hf": 0.5}, "Sc": {"effective_coordination_number": 4.69, "oxygen_bond_angstrom": 2.072, "share_of_its_oxygens_on_Si": 0.42, "share_of_its_oxygens_on_Hf": 0.58}}, "Si_O_Si_bridges": 42, "oxygens_on_one_Si": 12, "O_O_bonds": 0}, "structure_from_the_learned_potentials": {"cell_angstrom": [10.5, 10.5, 29.0], "elements": "Si O O Si O O Si O O O O O O O O O O O Si Si O Si O O O O Si Si O O Si O O Si Si O Si O Si Si O O O O Si Si O O O O O O O Si Si O O O Si Si Si O O Si O O O Si O O O Si O O O O Hf O O O O Hf O O O O Hf O O O O O O Hf O Hf O O Hf O O O O Hf Hf Hf Hf Hf O Hf Hf Hf Hf O Hf Hf Hf O Hf O O O O Hf O Hf O O O O O O O O O O Hf O O Hf O Hf O O O O Sc O O O Sc Sc O O Gd O Sc O Sc O O O Sc Gd", "tags": "00100110100011011001000010011011101100100111100001101101110010010111010111121121111211222212122221221222112121112122112211122111221212221122211211111111111111111111", "positions_angstrom": [[9.808, 4.388, 6.153], [6.827, 3.411, 7.946], [9.897, 6.991, 12.278], [0.954, 9.727, 6.6], [6.502, 7.398, 5.604], [2.413, 7.241, 11.719], [2.982, 4.49, 9.35], [2.878, 5.903, 8.508], [8.564, 7.508, 9.956], [0.759, 0.532, 5.614], [5.803, 4.938, 6.156], [9.678, 7.114, 7.608], [6.169, 4.419, 15.92], [4.418, 0.835, 11.71], [9.866, 4.404, 7.767], [3.045, 8.393, 9.284], [9.47, 1.719, 12.092], [4.779, 7.23, 7.441], [6.358, 0.833, 6.588], [8.668, 0.424, 11.325], [8.28, 4.0, 5.758], [10.03, 7.358, 6.045], [0.396, 3.266, 5.66], [7.738, 0.859, 7.487], [6.48, 4.328, 10.372], [0.888, 8.255, 5.919], [6.811, 3.658, 6.35], [9.988, 7.132, 10.666], [2.366, 9.802, 11.361], [4.859, 0.7, 7.304], [0.059, 4.348, 9.196], [4.616, 9.997, 14.492], [5.993, 5.322, 12.738], [3.263, 0.778, 7.738], [5.843, 3.392, 9.213], [4.788, 6.632, 10.046], [3.914, 7.117, 8.784], [10.159, 9.804, 7.622], [5.883, 1.448, 11.376], [6.037, 6.415, 6.799], [4.265, 3.652, 8.765], [5.002, 8.08, 12.604], [5.883, 1.891, 9.829], [3.052, 4.482, 11.041], [5.476, 8.748, 13.945], [0.844, 1.93, 6.465], [7.196, 6.24, 7.958], [6.655, 10.052, 5.607], [10.175, 5.834, 5.478], [1.804, 1.674, 11.401], [0.05, 5.761, 9.995], [2.39, 1.992, 7.028], [0.545, 8.309, 10.253], [3.0, 0.773, 10.891], [7.415, 8.677, 6.001], [9.345, 9.777, 12.226], [1.567, 3.789, 9.039], [3.252, 0.871, 9.328], [9.21, 0.554, 8.134], [8.287, 7.394, 8.376], [2.343, 3.965, 12.502], [6.299, 2.237, 5.743], [8.869, 8.301, 5.357], [2.122, 8.365, 10.607], [10.222, 1.77, 7.664], [9.734, 3.346, 10.154], [7.078, 0.377, 11.554], [6.786, 4.179, 11.985], [7.6, 8.695, 7.644], [9.05, 0.432, 9.753], [2.43, 9.941, 7.268], [9.731, 3.334, 11.762], [7.965, 0.758, 17.828], [4.521, 1.544, 18.263], [5.46, 7.534, 15.164], [6.218, 9.093, 23.632], [4.962, 3.139, 16.79], [0.848, 4.984, 17.476], [2.72, 9.096, 23.634], [9.699, 5.441, 19.96], [0.757, 6.035, 15.108], [10.043, 6.441, 16.622], [6.168, 5.664, 20.052], [4.464, 6.69, 21.629], [2.627, 5.406, 19.983], [5.428, 9.642, 17.281], [4.463, 2.692, 23.206], [9.716, 6.654, 23.591], [0.966, 9.415, 21.82], [2.716, 3.841, 23.643], [4.516, 4.22, 18.508], [6.214, 1.4, 23.576], [5.522, 1.725, 15.532], [2.717, 0.03, 22.1], [0.959, 1.445, 21.621], [6.218, 0.031, 22.104], [4.462, 1.44, 21.62], [0.046, 8.207, 17.205], [9.718, 0.034, 22.106], [9.718, 9.098, 23.638], [6.482, 2.843, 19.703], [4.467, 9.413, 21.815], [7.967, 1.444, 21.624], [4.468, 7.946, 23.21], [1.026, 1.17, 19.441], [8.121, 1.752, 19.541], [0.964, 2.692, 23.211], [4.228, 8.037, 16.762], [6.211, 3.841, 23.633], [6.847, 6.186, 16.12], [7.951, 6.401, 19.409], [0.898, 9.769, 15.917], [7.969, 7.947, 23.211], [8.275, 8.201, 18.893], [6.215, 5.281, 22.109], [2.715, 5.282, 22.116], [4.379, 6.174, 19.206], [1.707, 0.708, 14.701], [0.967, 7.949, 23.215], [9.714, 1.402, 23.581], [9.68, 0.19, 19.94], [5.92, 6.784, 17.75], [3.985, 8.154, 18.885], [9.716, 5.284, 22.117], [7.97, 6.693, 21.628], [0.885, 4.401, 19.366], [3.442, 6.169, 17.021], [6.252, 0.096, 20.032], [7.967, 4.167, 21.823], [7.971, 9.415, 21.818], [8.569, 6.967, 15.246], [2.717, 6.654, 23.587], [10.015, 2.731, 19.348], [2.712, 1.399, 23.571], [0.966, 4.168, 21.828], [6.22, 6.651, 23.581], [4.635, 10.1, 19.084], [2.225, 2.819, 19.468], [4.462, 4.164, 21.818], [7.965, 2.695, 23.21], [9.714, 3.844, 23.643], [4.494, 2.737, 19.827], [2.774, 0.148, 19.941], [0.962, 6.695, 21.633], [6.223, 2.676, 12.37], [2.608, 5.293, 13.47], [1.125, 6.86, 13.306], [0.648, 3.863, 12.416], [0.636, 0.317, 17.675], [0.614, 8.743, 14.046], [9.298, 9.668, 18.122], [3.666, 1.428, 14.529], [8.418, 4.141, 12.279], [2.602, 8.911, 16.263], [6.861, 0.108, 15.925], [7.037, 9.241, 14.083], [8.965, 8.618, 13.996], [3.236, 3.194, 15.917], [4.43, 6.342, 11.94], [3.141, 2.787, 13.227], [8.364, 5.654, 17.51], [9.191, 9.898, 15.622], [2.335, 5.013, 15.89], [0.79, 0.296, 12.775]]}, "structure_after_r2SCAN": {"cell_angstrom": [10.5, 10.5, 29.0], "elements": "Si O O Si O O Si O O O O O O O O O O O Si Si O Si O O O O Si Si O O Si O O Si Si O Si O Si Si O O O O Si Si O O O O O O O Si Si O O O Si Si Si O O Si O O O Si O O O Si O O O O Hf O O O O Hf O O O O Hf O O O O O O Hf O Hf O O Hf O O O O Hf Hf Hf Hf Hf O Hf Hf Hf Hf O Hf Hf Hf O Hf O O O O Hf O Hf O O O O O O O O O O Hf O O Hf O Hf O O O O Sc O O O Sc Sc O O Gd O Sc O Sc O O O Sc Gd", "tags": "00100110100011011001000010011011101100100111100001101101110010010111010111121121111211222212122221221222112121112122112211122111221212221122211211111111111111111111", "positions_angstrom": [[9.808, 4.388, 6.153], [6.827, 3.411, 7.946], [9.904, 7.024, 12.255], [0.954, 9.727, 6.6], [6.502, 7.398, 5.604], [2.396, 7.236, 11.654], [2.975, 4.487, 9.332], [2.878, 5.903, 8.508], [8.558, 7.506, 9.954], [0.759, 0.532, 5.614], [5.803, 4.938, 6.156], [9.678, 7.114, 7.608], [6.179, 4.457, 15.848], [4.395, 0.868, 11.715], [9.866, 4.404, 7.767], [3.054, 8.401, 9.269], [9.416, 1.758, 12.091], [4.779, 7.23, 7.441], [6.358, 0.833, 6.588], [8.648, 0.45, 11.31], [8.28, 4.0, 5.758], [10.03, 7.358, 6.045], [0.396, 3.266, 5.66], [7.738, 0.859, 7.487], [6.472, 4.344, 10.369], [0.888, 8.255, 5.919], [6.811, 3.658, 6.35], [9.994, 7.146, 10.643], [2.361, 9.818, 11.344], [4.859, 0.7, 7.304], [0.054, 4.351, 9.194], [4.675, 9.997, 14.484], [5.984, 5.36, 12.738], [3.263, 0.778, 7.738], [5.843, 3.402, 9.211], [4.803, 6.619, 10.026], [3.914, 7.117, 8.784], [10.159, 9.804, 7.622], [5.864, 1.47, 11.376], [6.037, 6.415, 6.799], [4.265, 3.652, 8.765], [4.922, 8.13, 12.514], [5.881, 1.905, 9.83], [3.044, 4.498, 11.018], [5.488, 8.753, 13.84], [0.844, 1.93, 6.465], [7.196, 6.24, 7.958], [6.655, 10.052, 5.607], [10.175, 5.834, 5.478], [1.767, 1.693, 11.307], [0.057, 5.765, 9.994], [2.39, 1.992, 7.028], [0.54, 8.327, 10.206], [2.989, 0.788, 10.871], [7.415, 8.677, 6.001], [9.357, 9.797, 12.166], [1.559, 3.784, 9.034], [3.284, 0.862, 9.322], [9.21, 0.554, 8.134], [8.287, 7.394, 8.376], [2.326, 3.988, 12.471], [6.299, 2.237, 5.743], [8.869, 8.301, 5.357], [2.114, 8.393, 10.576], [10.222, 1.77, 7.664], [9.71, 3.361, 10.147], [7.063, 0.406, 11.561], [6.77, 4.211, 11.983], [7.6, 8.695, 7.644], [9.03, 0.458, 9.746], [2.43, 9.941, 7.268], [9.701, 3.366, 11.754], [7.938, 0.808, 17.681], [4.407, 1.596, 18.139], [5.478, 7.541, 15.049], [6.127, 9.194, 23.459], [4.988, 3.178, 16.716], [0.821, 5.023, 17.392], [2.629, 9.197, 23.461], [9.612, 5.512, 19.812], [0.747, 6.047, 15.039], [10.028, 6.458, 16.539], [6.078, 5.724, 19.897], [4.374, 6.791, 21.456], [2.55, 5.475, 19.833], [5.397, 9.725, 17.2], [4.372, 2.793, 23.033], [9.625, 6.755, 23.418], [0.875, 9.516, 21.648], [2.625, 3.942, 23.47], [4.418, 4.285, 18.371], [6.123, 1.5, 23.404], [5.518, 1.78, 15.447], [2.626, 0.131, 21.927], [0.868, 1.546, 21.448], [6.127, 0.132, 21.931], [4.371, 1.541, 21.447], [0.03, 8.222, 17.096], [9.627, 0.135, 21.934], [9.627, 9.199, 23.465], [6.386, 2.89, 19.437], [4.376, 9.514, 21.642], [7.876, 1.544, 21.451], [4.377, 8.047, 23.037], [0.939, 1.247, 19.297], [8.029, 1.822, 19.374], [0.873, 2.793, 23.038], [4.267, 8.118, 16.638], [6.12, 3.942, 23.46], [6.854, 6.219, 16.013], [7.85, 6.469, 19.252], [0.9, 9.765, 15.85], [7.878, 8.048, 23.038], [8.221, 8.258, 18.754], [6.124, 5.382, 21.936], [2.624, 5.383, 21.943], [4.296, 6.24, 19.046], [1.73, 0.731, 14.692], [0.876, 8.05, 23.042], [9.624, 1.503, 23.408], [9.608, 0.269, 19.795], [5.927, 6.851, 17.626], [3.964, 8.222, 18.741], [9.626, 5.385, 21.944], [7.879, 6.794, 21.455], [0.798, 4.458, 19.276], [3.446, 6.262, 16.922], [6.181, 0.193, 19.877], [7.876, 4.268, 21.65], [7.88, 9.516, 21.645], [8.576, 6.976, 15.152], [2.626, 6.754, 23.414], [9.942, 2.795, 19.188], [2.621, 1.5, 23.398], [0.875, 4.269, 21.656], [6.129, 6.752, 23.408], [4.556, 10.17, 18.969], [2.151, 2.888, 19.345], [4.371, 4.265, 21.645], [7.874, 2.796, 23.037], [9.623, 3.944, 23.47], [4.357, 2.815, 19.674], [2.683, 0.231, 19.796], [0.872, 6.796, 21.46], [6.195, 2.709, 12.361], [2.639, 5.314, 13.425], [1.15, 6.892, 13.272], [0.63, 3.885, 12.397], [0.606, 0.356, 17.555], [0.651, 8.769, 13.976], [9.264, 9.719, 17.986], [3.661, 1.467, 14.512], [8.4, 4.183, 12.278], [2.603, 8.918, 16.171], [6.851, 0.13, 15.782], [7.055, 9.216, 13.927], [8.981, 8.594, 13.89], [3.265, 3.238, 15.846], [4.401, 6.341, 11.918], [3.086, 2.781, 13.174], [8.34, 5.693, 17.4], [9.221, 9.914, 15.5], [2.329, 5.04, 15.86], [0.775, 0.368, 12.768]]}, "run_times": ["melt and quench of 2 cells with the learned potential PET-MAD, 64 runs (164 atoms): 2,049 to 6,253 s each on 4 vCPUs (AMD EPYC, Intel Xeon).", "r²SCAN relaxation in VASP, 128 runs (164 atoms): 1,185 to 4,456 s each on 16 vCPUs (AMD EPYC, Intel Xeon).", "HSE06 single point in VASP, 4 runs (164 atoms): 1,251 to 1,996 s each on 16 vCPUs (AMD EPYC, Intel Xeon)."]}